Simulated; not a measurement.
{"formula": "CaRhB4", "space_group": "Cmmm", "property": "orbital make-up of the electronic states", "method": {"name": "r²SCAN, with Löwdin's projections of the states", "program": "our DFT code", "known_error": "In our tests on 61 crystals, our DFT code and VASP agreed within 0.05 eV on a centre and 1 point on a share nine times in ten, but another choice of orbitals often changes a share by 10 to 60% of itself, and typically moves a centre by 0.1 eV, or by 0.3 for an early metal's d and 0.7 for a metal's p."}, "notes": ["Our DFT code projects the states on free atoms' orbitals, made orthogonal by Löwdin's method, and our own script averages over energy, so counts and shares are approximate.", "A shell's centre is the mean energy of the middle 80% of its filled states, over all its element's atoms, and its marks are the means around their 10% and 90% points. Its count includes its share of the bonds, so a formally empty shell has one too.", "Energies are from the Fermi level, and states are counted down to −12 eV, or −17 for B 2p. A shell may have gaps between its marks, so its centre is a mean and needn't be a level. Weight in a distant band can pull a mark far out, and the centre too.", "Densities of states are of both spins, and are converged to about 5%, except beside narrow peaks and in dips. Those at the Fermi level are averaged over about 0.1 eV, so beside a steep edge they take in its tail.", "The rest of the states lies in shells that aren't named, such as most elements' outer s, or in no orbital, as between the atoms. Most metals' empty p shells aren't projected on, so their neighbours' counts and shares take in part of that weight.", "The empty d shell of Ca is projected on for the shares, and not for the counts.", "The d shell of Ca is wide enough to take in part of the neighbours' states, so its weight at the Fermi level can be too high."], "structure": {"cell": {"a": 7.361, "b": 9.39, "c": 3.515}, "sites": [["Ca", "4i", 0, 0.1996, 0], ["Rh", "4g", 0.3147, 0, 0], ["B", "4h", 0.1259, 0, 0.5], ["B", "4j", 0, 0.4093, 0.5], ["B", "8q", 0.2199, 0.3418, 0.5]], "relaxed_in": "r²SCAN", "starting_structure": "a calculated one from the Alexandria database"}, "values": {"filled_shells": {"Rh 4d": {"electrons_per_atom": 8.0, "centre_eV": -3.66, "lower_mark_eV": -6.8, "upper_mark_eV": -1.4}, "B 2p": {"electrons_per_atom": 2.6, "centre_eV": -4.26, "lower_mark_eV": -9.1, "upper_mark_eV": -1.3}}, "states_at_the_fermi_level_per_eV_per_atom": 0.12, "mean_states_per_eV_per_atom_in_ranges_from_the_fermi_level": {"−1.5 to 0 eV": 0.25, "−0.3 to 0 eV": 0.1, "0 to 0.3 eV": 0.19, "0 to 1.5 eV": 0.21}, "shares_at_the_fermi_level_percent": {"B 2p": 50, "Rh 4d": 36, "Ca 3d": 9, "the rest": 4}, "states_at_the_fermi_level_per_eV_per_atom_of_its_element": {"Ca 3d": 0.067, "Rh 4d": 0.27, "B 2p": 0.094}}, "ground_state": {"method": "r²SCAN", "program": "our DFT code", "energy_above_hull_meV_per_atom": 101, "magnetic_order": "none"}, "notes_on_the_results": {"notes": ["Within 1.5 eV of the Fermi level the density of states, per eV and atom and averaged over about 0.1 eV, is highest (0.46) at the lower end of that range. Within 1.5 eV of the Fermi level it is lowest (0.10) at −0.25 eV."]}, "run_times": {"this_property": ["Our DFT code, r²SCAN single point with density of states, 2 runs (12 atoms, 360 k-points, 2,736-point k-mesh for the density of states): 12 to 27 s each on 16 vCPUs.", "Of these, the runs added for the analysis of the shells (methods run: r²SCAN) used 7.2 vCPU-minutes.", "Of these, the runs added for the analysis of the Fermi level (methods run: r²SCAN) used 3.2 vCPU-minutes.", "A calculation may also rest on runs that weren't added for it."]}}